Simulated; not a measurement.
{"formula": "Sr2MgSi2O7", "space_group": "P-42_1m", "property": "relaxed structure and ground state", "method": {"name": "PBEsol", "program": "VASP 6.6.1", "in_general": "The crystal is relaxed with density functional theory in VASP, a plane-wave PAW code, using PBEsol, a GGA functional, with spin. DFT starts from a learned potential's guess (PET-MAD or PET-OMat) where that lies near the starting structure, and from the starting structure too where the guess goes far. A few collinear magnetic orders are tried wherever a moment survives, and the relaxation keeps the starting symmetry unless such an order lowers it. All this is at 0 K, for perfectly ordered crystals, without zero-point energy, spin–orbit coupling, a Hubbard U or long-range dispersion forces. VASP gives the energies, forces and stresses, and our own optimiser moves the atoms and the cell, with the stress corrected for the finite cutoff."}, "values": {"volume_Å3_per_atom": 13.76, "density_g_per_cm3": 3.7, "formation_energy_eV_per_atom": -3.054, "band_gap_eV": 4.53, "least_direct_gap_eV": 4.8, "magnetic_order": "none"}, "structure": {"cell": {"a": 8.01, "c": 5.146}, "sites": [["Sr", "4e", 0.1655, 0.6655, 0.4922], ["Mg", "2a", 0, 0, 0], ["Si", "4e", 0.3608, 0.8608, 0.0571], ["O", "2c", 0, 0.5, 0.8326], ["O", "4e", 0.3601, 0.8601, 0.7435], ["O", "8f", 0.0795, 0.1889, 0.798]], "relaxed_in": "PBEsol", "starting_structure": "a measured one from the Crystallography Open Database", "before_relaxation": {"space_group": "P-42_1m", "cell": {"a": 8.011, "c": 5.164}, "sites": [["Sr", "4e", 0.1659, 0.6659, 0.4926], ["Mg", "2a", 0, 0, 0], ["Si", "4e", 0.3647, 0.8647, 0.0542], ["O", "2c", 0, 0.5, 0.842], ["O", "4e", 0.3616, 0.8616, 0.7494], ["O", "8f", 0.0788, 0.1947, 0.8111]]}}, "measured": ["Measured at 293 K: a = 8.011 Å and c = 5.164 Å (Endo et al., Inorganic Chemistry, 2010; COD 4317123). The relaxed volume is 0.4% smaller. In the measured cell, the relaxed fractional coordinates put every atom within 0.09 Å of its measured place."], "notes_on_the_results": {"notes": ["Relaxed Sr₂MgSi₂O₇: space group P-42_1m, 24 atoms in the primitive cell, 13.76 Å³ per atom, 3.70 g/cm³", "Neighbours: Sr has 8 O at 2.54 to 2.77 Å. Mg has 4 O at 1.94 Å [MgO₄ tetrahedron, angles 107 to 115°]. Si has 4 O (1 at 1.61, 2 at 1.64 and 1 at 1.68 Å) [SiO₄ tetrahedron, angles 102 to 117°]. O1 has 2 Si at 1.68 Å (140° apart) and 2 Sr at 2.57 Å. O2 has 1 Si at 1.61 Å and 3 Sr (1 at 2.56 and 2 at 2.74 Å). O3 has 1 Si at 1.64 Å, 1 Mg at 1.94 Å and 2 Sr at 2.54 and 2.77 Å. The shortest Mg–Si distance is 3.11 Å, Sr–Si 3.15 Å, Si–Si 3.15 Å, Sr–Sr 3.75 Å and Sr–Mg 3.92 Å.", "Formation energy: −3.054 eV per atom, from fcc Sr (space group Fm-3m), hcp Mg (space group P6_3/mmc), Si (space group Fd-3m) and O₂ molecules.", "Magnetism: no moments survive from a start with parallel spins.", "Band gap (PBEsol): 4.53 eV, indirect, from Z to Γ. The least direct gap is 4.80 eV, at Γ."]}, "run_times": {"this_calculation": ["VASP, PBEsol single point, 2 runs (24 atoms): 2.2 min (72 k-points) and 2.2 min (16 k-points, spin-polarised, light settings) on 32 vCPUs (AMD EPYC).", "The learned potential PET-OMat, finite-difference Hessian to precondition DFT's relaxation (24 atoms): 9 s on 4 vCPUs (Intel Xeon).", "VASP, PBEsol relaxation (24 atoms, 16 k-points, 4 steps): 3.3 min on 32 vCPUs (Intel Xeon).", "VASP, PBEsol single point with band energies (24 atoms, 24 k-points, bands at 51 k-points): 2.4 min on 32 vCPUs (Intel Xeon).", "Together these used 5.4 vCPU-hours."]}}